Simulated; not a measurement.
{"formula": "W2MoTe4Se2", "space_group": "P3m1", "property": "infrared spectrum", "method": {"name": "r²SCAN+rVV10, from the harmonic vibrations at Γ and the Born charges, with the response to a field in r²SCAN", "program": "dft", "known_error": "In our tests of r²SCAN on 200 measured infrared and Raman lines of 41 crystals, half of the frequencies were within 1.6% and nine in ten within 7%, soft ones worst, but no intensity was compared with a measurement."}, "notes": ["By symmetry, the optical modes are 8A1 + 8E, seen in both Raman and infrared spectra.", "Only a few kinds of bond are examined in naming a mode's motion, so it may also stretch others.", "The lines are at their harmonic, transverse frequencies. Stability away from Γ wasn't calculated. Intensities are areas, averaged over directions and for a mole of the formula as it's written. A relative one has the largest as 100. Brackets give the direction of the field that is absorbed. Only the main shares of the kinetic energy are given.", "The remaining notes are on the crystal's structure and ground state.", "The ground state's two gaps alone don't show whether spin–orbit coupling has inverted the bands.", "With spin–orbit coupling a gap in r²SCAN+rVV10 is usually too narrow, unless the bands are inverted, so it needn't be nearer the real one than the gap without."], "caution": "Some of these results are doubtful; see the notes after them.", "values": {"infrared_active_lines": 16, "strongest_line_cm-1": 242, "its_intensity_km_per_mol": 287, "total_intensity_km_per_mol": 452, "highest_polar_longitudinal_frequency_cm-1": 296, "lines": [{"frequency_cm-1": 6, "symmetry": "E (⊥ c)", "relative_intensity": 0, "raman_active": true, "kinetic_energy": "W 48%, Te 26%, Se 26%"}, {"frequency_cm-1": 20, "symmetry": "E (⊥ c)", "relative_intensity": 0, "raman_active": true, "kinetic_energy": "Te 60%, Mo 19%"}, {"frequency_cm-1": 26, "symmetry": "A1 (∥ c)", "relative_intensity": 0, "raman_active": true, "kinetic_energy": "W 45%, Te 36%, Se 17%"}, {"frequency_cm-1": 31, "symmetry": "A1 (∥ c)", "relative_intensity": 0, "raman_active": true, "kinetic_energy": "Te 49%, W 19%, Mo 18%"}, {"frequency_cm-1": 120, "symmetry": "E (⊥ c)", "relative_intensity": 0, "raman_active": true, "kinetic_energy": "Te 100%"}, {"frequency_cm-1": 124, "symmetry": "E (⊥ c)", "relative_intensity": 0, "raman_active": true, "kinetic_energy": "Te 100%"}, {"frequency_cm-1": 166, "symmetry": "E (⊥ c)", "relative_intensity": 0, "raman_active": true, "kinetic_energy": "Se 100%", "motion": "stretches W–Se"}, {"frequency_cm-1": 177, "symmetry": "A1 (∥ c)", "relative_intensity": 0, "raman_active": true, "kinetic_energy": "Te 100%", "motion": "stretches Mo–Te"}, {"frequency_cm-1": 183, "symmetry": "A1 (∥ c)", "relative_intensity": 0, "raman_active": true, "kinetic_energy": "Te 100%"}, {"frequency_cm-1": 202, "symmetry": "E (⊥ c)", "relative_intensity": 43, "raman_active": true, "kinetic_energy": "W 58%, Te 42%"}, {"frequency_cm-1": 233, "symmetry": "E (⊥ c)", "relative_intensity": 7, "raman_active": true, "kinetic_energy": "Se 54%, W 46%", "motion": "stretches W–Se"}, {"frequency_cm-1": 242, "symmetry": "E (⊥ c)", "relative_intensity": 100, "raman_active": true, "kinetic_energy": "Mo 73%, Te 27%", "motion": "stretches Mo–Te"}, {"frequency_cm-1": 248, "symmetry": "A1 (∥ c)", "relative_intensity": 0, "raman_active": true, "kinetic_energy": "Se 98%", "motion": "stretches W–Se"}, {"frequency_cm-1": 250, "symmetry": "A1 (∥ c)", "relative_intensity": 2, "raman_active": true, "kinetic_energy": "W 57%, Te 41%"}, {"frequency_cm-1": 292, "symmetry": "A1 (∥ c)", "relative_intensity": 3, "raman_active": true, "kinetic_energy": "Se 52%, W 44%", "motion": "stretches W–Se"}, {"frequency_cm-1": 296, "symmetry": "A1 (∥ c)", "relative_intensity": 3, "raman_active": true, "kinetic_energy": "Mo 70%, Te 26%", "motion": "stretches Mo–Te"}]}, "structure": {"cell": {"a": 3.451, "c": 21.482}, "sites": [["W", "1a", 0, 0, 0], ["W", "1a", 0, 0, 0.3481], ["Mo", "1b", "1/3", "2/3", 0.6654], ["Te", "1a", 0, 0, 0.5803], ["Te", "1a", 0, 0, 0.7505], ["Te", "1b", "1/3", "2/3", 0.0854], ["Te", "1b", "1/3", "2/3", 0.9146], ["Se", "1b", "1/3", "2/3", 0.2729], ["Se", "1b", "1/3", "2/3", 0.4233]], "relaxed_in": "r²SCAN+rVV10", "starting_structure": "a calculated one from the Alexandria database"}, "ground_state": {"method": "r²SCAN+rVV10", "program": "dft", "energy_above_hull_meV_per_atom": 52, "magnetic_order": "none"}, "notes_on_the_results": {"notes": ["The Born charges, as means over directions and each element's atoms, are −1.43 for W, −2.43 for Mo, 1.11 for Te and 0.43 for Se. A line's dipole needn't follow from the mean Born charges, since their principal values run from −2.60 to −0.66 for W, from −3.20 to −0.90 for Mo and from 0.38 to 1.60 for Te.", "The lowest vibration at Γ, at 6 cm⁻¹, is too near zero to tell whether the crystal would distort.", "In this method a strain lowers the structure's energy, so it is mechanically unstable, and these values are for it undistorted.", "Spin–orbit coupling more than halves the gap in r²SCAN+rVV10, so these values, which leave it out, may be far off.", "The remaining notes are on the crystal's structure and ground state.", "In r²SCAN+rVV10, a gap as narrow as this crystal's is often half the real one, or less."]}, "run_times": {"this_property": ["r²SCAN+rVV10 finite-difference Γ-point phonons with their ground state (9 atoms, 225 k-points): 1.9 min on 16 vCPUs (AMD EPYC).", "r²SCAN DFPT permittivity and Born charges with their ground state (9 atoms, 225 k-points, further k-points of its own for the field's response): 67 s on 16 vCPUs (AMD EPYC).", "Together these used 48 vCPU-minutes."]}}